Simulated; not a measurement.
{"step": "C2* → 2 C*", "face": "Rh(100)", "about": "Part of a network of reactions for the thermal atomic layer deposition of Rh on itself. The slab was cut from the crystal at rev-vdW-DF2's lattice (a = 3.811 Å), and is 7.6 Å thick, with its lowest 60% of atoms held. In rev-vdW-DF2 its surface energy is 14% above that of the lowest face that was tried, (111). In rev-vdW-DF2's tests of this slab with Cl, CO and an adatom, a finer k-mesh than the energies' moved an energy of adsorption by up to 0.01 eV (0.6%), a wider cell (where the site was the same) by 0.007 eV (0.4%), and more held layers by 0.02 eV (1.1%), where the percentages are of those energies' mean size.", "method": "Plane-wave PAW DFT in our DFT code. rev-vdW-DF2 made the structures and vibrations, from starts that learned potentials proposed, and r²SCAN+rVV10, optB88-vdW and RPBE are single points on those structures. optB88-vdW is close kin to rev-vdW-DF2, so their agreement shows little, and RPBE has no dispersion, so it binds large fragments too weakly. A star marks what is adsorbed. Each fragment is alone in its cell on a clean face, where a film that grows is crowded and rough. Energies are electronic, with no zero-point energy unless they say so. The slab is Rh80, with its lowest 48 atoms held, in a cell of 1.16 nm² by 22.5 Å, with a dipole correction. Its k-mesh is 2×2 shifted for structures and 3×3 for energies, which are extrapolated from a Gaussian smearing of 0.2 eV. Each energy had a search for lower electronic states. rev-vdW-DF2's also tested for a magnet, and the other methods have spin only where it found one. Wavenumbers are with the slab held still, so by the reduced mass the stretch of a bond to one of its atoms is too low, by up to about half where that atom is much the lighter. Reactants and products are each at their lowest found, and apart, from runs that aren't among those timed here. Atoms count as bonded within 1.22 times the sum of their covalent radii plus 0.1 Å, and hollows of different stacking aren't told apart.", "search": "The learned potential PET-MAD began 18 scans and 40 guesses with the bonds half made, and refined the lowest, which it also tried at 24 other places. Another learned potential climbed from 32 copies of the lowest tops. DFT tried 1 of the lowest paths, and a lower one may exist. Moves between sites and conformers are taken to be faster than the step. One calculator jumped between all these structures, which is the likely cause of any warning on its trajectory's energy.", "known_errors": ["Against 15 barriers of small molecules on Ru, Rh, Ir and NiAl, derived from measurements (three are those of functionals that match molecular beams, one of them RPBE), the mean absolute error was 0.41 eV (46% of the mean size) in rev-vdW-DF2, 0.50 (55%) in r²SCAN+rVV10, 0.35 (39%) in optB88-vdW and 0.16 (18%) in RPBE. On average rev-vdW-DF2 put the 7 from the gas 0.56 eV (77%) too low, the 5 splittings on the surface 0.29 eV (31%) too low and the 3 recombinations 0.28 eV (22%) too high. In rev-vdW-DF2, 29 differences between them of over 0.2 eV (0.87 on average) were 58% off, and 86% had the right sign. So rev-vdW-DF2 missed our pass mark (0.2 eV and 25%, with differences under 50% off and 85% right in sign). RPBE met it. Trends between faces are barely tested. No measured case had a halogen, a precursor or a large ligand, or was on Mo or a silicide.", "No measured case had B, Si, P, a bare cluster or a C–C scission, and the error in an energy of formation grows with each atom.", "A random 162 steps were searched again on PET-MAD alone, about three times as hard and from another seed. In rev-vdW-DF2 its top was over 0.1 eV lower (about 14% of a typical barrier) in 24, and that much higher in 11. Only 10 of the lower ones were converged saddles that lead to the products, and those were at most 0.5 eV lower.", "As a test of the program alone, VASP made r²SCAN+rVV10 single points on the same structures for 1099 steps of smaller fragments without spin. Its barriers differed from our DFT code's by a mean 0.004 eV (0.6% of their mean size), and by at most 0.03."], "outcome": "The top is a saddle that was converged on DFT's forces, with a negative curvature along its mode. DFT relaxations from its two sides gave the structures before and after it. Those could stop at 0.05 eV/Å, so either may be a shelf and no true minimum.", "top_above_the_reactants_eV": {"rev-vdW-DF2": 0.79, "r²SCAN+rVV10": 0.79, "optB88-vdW": 0.91, "RPBE": 0.85, "range": "0.12 eV, 14% of their mean size (0.12 eV without RPBE)"}, "reaction_energy_eV": {"rev-vdW-DF2": -1.88, "r²SCAN+rVV10": -2.01, "optB88-vdW": -1.68, "RPBE": -1.75, "range": "0.33 eV, 18% of their mean size (0.33 eV without RPBE)", "signs": "agree"}, "rates": {"about": "By transition-state theory, at kT/h over the highest in free energy of the top and the two sides, with no tunnelling, diffusion or count of equivalent paths. Where two fragments meet, a constant is per site, and is to be multiplied by both coverages. The adsorbate's atoms vibrate harmonically on a rigid slab, with imaginary modes and those under 50 cm⁻¹ raised to that, which understates the entropy of what is loosely bound.", "°C": [200, 300, 400], "forward": {"rev-vdW-DF2_zero_point_change_to_the_top_eV": -0.04, "rev-vdW-DF2_prefactor_over_the_top_at_300_°C_per_s": "2.2e+12", "log10_rate_constant_per_s": {"rev-vdW-DF2": [4.3, 5.7, 6.7], "r²SCAN+rVV10": [4.3, 5.7, 6.7], "optB88-vdW": [3.0, 4.6, 5.8], "RPBE": [3.7, 5.2, 6.3], "range": [1.3, 1.1, 0.9], "range_without_RPBE": [1.3, 1.1, 0.9]}}, "backward": {"rev-vdW-DF2_zero_point_change_to_the_top_eV": -0.02, "rev-vdW-DF2_prefactor_over_the_top_at_300_°C_per_s": "6.4e+12", "log10_rate_constant_per_s": {"rev-vdW-DF2": [-15.5, -10.6, -7.1], "r²SCAN+rVV10": [-16.9, -11.7, -8.0], "optB88-vdW": [-14.7, -9.8, -6.5], "RPBE": [-14.7, -9.9, -6.5], "range": [2.2, 1.9, 1.5], "range_without_RPBE": [2.2, 1.9, 1.5]}}}, "in_rev-vdW-DF2": {"apart": {"C2*": "C to 3 Rh (×2)", "C*": "C to 5 Rh"}, "along_the_path": {"before": {"eV_against_the_top_on_the_structures_mesh": -0.7, "parting_C1–C2_Å": 1.37, "bonded": "C to 2 Rh (×2)"}, "top": {"eV_against_the_top_on_the_structures_mesh": 0.0, "parting_C1–C2_Å": 1.8, "bonded": "C to 2 Rh; C to 5 Rh"}, "after": {"eV_against_the_top_on_the_structures_mesh": -2.49, "parting_C1–C2_Å": 2.93, "bonded": "C to 5 Rh (×2)"}}, "at_the_top": {"bonds_to_the_slab_Å": {"C1–Rh(s)": [1.86, 1.86], "C2–Rh(s)": [1.97, 1.97, 2.07, 2.12, 2.12]}, "own_bonds_Å": {"C1–C2": 1.8}, "bader_charge_e": -0.73, "bader_charges_e": {"C1": -0.26, "C2": -0.46}, "work_function_eV": {"clean": 5.37, "with_it": 5.5}, "d_band_centre_of_the_bonded_atoms_when_clean_eV": -1.81, "largest_move_of_a_slab_atom_Å": 0.25, "wavenumbers_cm-1": "285i 302 484 495 563 630", "structure_Å": "C1 0.00 0.00 1.27; C2 -1.49 0.00 0.26; Rh(s) 0.00 1.51 0.18; Rh(s) 0.00 -1.50 0.18; Rh(s) -1.40 0.00 -1.82; Rh(s) -2.84 1.43 0.12; Rh(s) -2.84 -1.43 0.12"}}, "run_times": ["a search for a fragment's poses with the learned potential PET-MAD (82 atoms): 161 s on 16 vCPUs (AMD EPYC).", "a search for a step's saddles with the learned potential PET-MAD (82 atoms): 425 s on 16 vCPUs (AMD EPYC).", "rev-vdW-DF2 search for a saddle and its ends in our DFT code, with the learned potential PET-MAD choosing the steps (82 atoms): 3,428 s on 16 vCPUs (Intel Xeon).", "rev-vdW-DF2 relaxation of a slab in our DFT code (80 atoms): 67 s on 16 vCPUs (Intel Xeon).", "rev-vdW-DF2 single point on a slab in our DFT code, with a search for lower electronic states, 3 runs (80 to 82 atoms): 26 to 807 s each on 16 vCPUs (AMD EPYC, Intel Xeon).", "r²SCAN+rVV10 single point on a slab in our DFT code, with a search for lower electronic states, 2 runs (80 to 82 atoms): 309 to 317 s each on 16 vCPUs (Intel Xeon).", "optB88-vdW single point on a slab in our DFT code, with a search for lower electronic states, 2 runs (80 to 82 atoms): 71 to 98 s each on 16 vCPUs (AMD EPYC, Intel Xeon).", "RPBE single point on a slab in our DFT code, with a search for lower electronic states, 2 runs (80 to 82 atoms): 39 to 41 s each on 16 vCPUs (AMD EPYC, Intel Xeon).", "searches for saddles and their ends with a learned potential, and not DFT (82 atoms): 6 s on one shared H100.", "rev-vdW-DF2 force constants of an adsorbate by finite differences in our DFT code (82 atoms): 295 s on 16 vCPUs (Intel Xeon)."]}